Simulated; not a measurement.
{"material": "I4/m Nb₄N₅(100) on P-62m Pd₂Si(10-10)", "family": "joints between two conductors", "design": {"substrate": "Pd2Si", "film": "Nb4N5", "fit": 1}, "method": "One abrupt interface between two stoichiometric slabs in vacuum, at 0 K, with the film strained to the substrate. Indices are on the axes of each space group's standard setting. Each crystal was relaxed beforehand in r²SCAN+rVV10 in VASP. The learned potential PET-MAD ranked its faces and endings, and with D3 chose the arrangement, and but for magnetic metals and some other magnets set the film's thinning and inner displacements and each slab's far face, which DFT holds as they are. r²SCAN+rVV10 in our DFT code (PAW, 480 eV, dipole correction) relaxed up to 6 Å on each side of the interface, and the same atoms of each slab alone, for up to three pairs of endings. The values are those of the pair whose joined cell has the lowest energy in that DFT, once their unlike far faces are allowed for. The joined cells have the same atoms, and what one far face costs more than another is taken from single points of the same method, on slabs as wide as one repeat of the ending, which have those far faces, as the potential relaxed them, under the same top.", "check_against_measurements": {"summary": "The works were compared with published values for 30 pairs. The 6 pairs of solid elements, whose values rest on estimated surface energies, were 0.27 J/m² off (root mean square), but the 24 of a metal on a carbide, nitride or boride, mostly measured as liquid drops and then raised by 28% (the median by which the solid metals' calculated surface energies exceed their liquids' measured surface tensions), were 1.3 J/m² too high on average, and their differences hardly beat predicting none (1.15 against 1.26 J/m²). The work functions of 41 faces, nearly all of elements, were 0.31 eV off, and 0.11 eV too low on average. Works between other compounds, and the distance, are unchecked. About a fifth of the library was added after this comparison: most of its magnets, ordered alloys and semimetals, every crystal of over 24 atoms, and those with Pr, Nd or a noble gas.", "properties": {"work of separation": {"bar": "missed, with an error in a change of 1.18 J/m², against a bar of 0.45 and 1.44 for predicting no change", "least_change_taken_as_resolved": "1.45 J/m²"}, "contact potential": {"bar": "missed, with an error in a change of 0.41 eV, against a bar of 0.30 and 0.82 for predicting no change", "least_change_taken_as_resolved": "0.45 eV"}}}, "warnings": ["Nothing tests how far the two crystals would react in time, or whether this interface could be grown. Other faces, endings or oxygen contents can give very different values."], "caution": "Some of these results are doubtful; see the notes after them.", "substrate": {"formula": "Pd2Si", "space_group": "P-62m", "lattice_lengths_A": [6.466, 6.466, 3.492], "face": "(10-10)", "cells_in_the_ending": 1, "outer_planes_before_relaxing": "Pd₂Si, Pd at 1.5 Å, Si at 1.9 Å, Pd at 2.2 Å", "on_the_relaxed_bare_face": "each element's outermost atom lies at a depth of 0.0 Å for Pd and 0.1 Å for Si", "bare_work_function_eV": 4.69}, "film": {"formula": "Nb4N5", "space_group": "I4/m", "lattice_lengths_A": [6.866, 6.866, 4.275], "face": "(100)", "cells_in_the_ending": 1, "outer_planes_before_relaxing": "NbN, NbN at 0.8 Å, NbN at 1.4 Å, NbN at 2.1 Å", "on_the_relaxed_bare_face": "each element's outermost atom lies at a depth of 0.0 Å for N and 0.3 Å for Nb", "note": "The lattice lengths are the unstrained crystal's, and the bare levels the strained film's.", "bare_work_function_eV": 3.24}, "fit": "3 cells of Nb₄N₅(100) on 4 of Pd₂Si(10-10), with [010] along [0001], in 90.3 Å² and 216 atoms; the film is strained by +1.7% and +0.8% in the plane and −0.4% along its normal", "values": {"work_of_separation_J_per_m2": 2.1, "shortest_distance_across_A": 1.81, "contact_potential_eV": -1.44}, "standard_errors": {"work_of_separation_J_per_m2": 0.01, "contact_potential_eV": 0.04, "shortest_distance_across_A": 0.01}, "definitions": {"work_of_separation_J_per_m2": "The energy to part the interface into two relaxed slabs, with the film still strained.", "shortest_distance_across_A": "The shortest distance between an atom of the substrate and one of the film.", "contact_potential_eV": "The film's work function less the substrate's, on the bare faces that join.", "standard_errors": "Rough allowances for tied endings, a field in a slab, charge in r²SCAN's bands or a semimetal's gap on the k-mesh. They aren't statistical, and leave out the method's own error."}, "search": ["the learned potential PET-MAD, with D3's dispersion, relaxed 126 placings of 9 pairs of endings, and has a work of separation of 2.25 J/m² for this one", "Pd₂Si ends, before relaxing and in one cell of its face, in Pd₂Si, Pd at 1.5 Å, Si at 1.9 Å, Pd at 2.2 Å", "Nb₄N₅ ends, before relaxing and in one cell of its face, in NbN, NbN at 0.8 Å, NbN at 1.4 Å, NbN at 2.1 Å"], "other_endings": null, "bonding": "shortest distance across 1.81 Å (N–Si, the film's atom first); contacts within 1.17 times their covalent radii and 0.7 Å of both atoms' shortest: N–Si 2.2 per nm² at 1.81 Å, N–Pd 3.3 per nm² at 2.14–2.26 Å, Nb–Si 2.2 per nm² at 2.52–2.69 Å, Nb–Pd 6.6 per nm² at 2.58–3.23 Å", "structure": {"cell_A": [[6.983, 0.0, 0.0], [0.0, 12.931, 0.0], [0.0, 0.0, 43.2]], "symbols": "Pd Si Pd Pd Si Pd Pd Pd Si Pd Si Pd Pd Si Pd Pd Pd Si Pd Si Pd Pd Si Pd Pd Pd Si Pd Si Pd Pd Si Pd Pd Pd Si Pd Si Pd Pd Si Pd Pd Pd Si Pd Si Pd Pd Si Pd Pd Pd Si Pd Si Pd Pd Si Pd Pd Pd Si Pd Si Pd Pd Si Pd Pd Pd Si Pd Si Pd Pd Si Pd Pd Pd Si Pd Si Pd Pd Si Pd Pd Pd Si Pd Si Pd Pd Si Pd Pd Pd Si Pd Si Pd Pd Si Pd Pd Pd Si N N Nb N Nb Nb N Nb N N N Nb N Nb Nb N Nb N N N Nb N Nb Nb N Nb N N N Nb N Nb Nb N Nb N N N Nb N Nb Nb N Nb N N N Nb N Nb Nb N Nb N N N Nb N Nb Nb N Nb N N N Nb N Nb Nb N Nb N N N Nb N Nb Nb N Nb N N N Nb N Nb Nb N Nb N N N Nb N Nb Nb N Nb N N N Nb N Nb Nb N Nb N", "substrate_atoms": 108, "positions_from_the_learned_potential_A": [[1.74, 4.07, 6.7], [1.75, 12.91, 7.12], [6.98, 1.79, 7.37], [6.98, 5.28, 8.53], [1.75, 3.24, 8.84], [1.74, 0.9, 9.35], [6.98, 2.58, 10.8], [1.75, 4.75, 10.72], [6.98, 12.92, 10.78], [1.75, 0.86, 12.23], [1.75, 3.23, 12.61], [0.0, 5.19, 12.95], [0.0, 1.96, 14.14], [1.75, 6.47, 14.48], [1.75, 4.09, 14.86], [0.0, 5.78, 16.35], [1.75, 1.52, 16.35], [0.0, 3.23, 16.35], [1.77, 4.09, 17.82], [1.7, 0.02, 18.22], [6.97, 1.96, 18.49], [6.98, 5.3, 19.61], [1.61, 3.31, 20.06], [1.6, 0.97, 20.46], [6.86, 2.43, 22.21], [1.6, 4.8, 21.87], [6.87, 12.8, 21.89], [1.74, 10.54, 6.7], [1.75, 6.45, 7.12], [6.98, 8.26, 7.37], [6.98, 11.74, 8.53], [1.75, 9.71, 8.84], [1.74, 7.37, 9.35], [6.98, 9.05, 10.8], [1.75, 11.22, 10.72], [6.98, 6.46, 10.78], [1.75, 7.32, 12.23], [1.75, 9.7, 12.61], [0.0, 11.66, 12.95], [0.0, 8.43, 14.14], [1.75, 12.93, 14.48], [1.75, 10.55, 14.86], [0.0, 12.24, 16.35], [1.75, 7.99, 16.35], [0.0, 9.7, 16.35], [1.76, 10.55, 17.85], [1.77, 6.47, 18.23], [0.05, 8.36, 18.51], [6.82, 11.67, 19.64], [1.74, 9.53, 19.99], [1.67, 7.26, 20.62], [6.9, 9.33, 21.58], [1.86, 11.38, 21.41], [6.93, 6.81, 22.25], [5.23, 4.07, 6.7], [5.24, 12.91, 7.12], [3.49, 1.79, 7.37], [3.49, 5.28, 8.53], [5.24, 3.24, 8.84], [5.24, 0.9, 9.35], [3.49, 2.58, 10.8], [5.24, 4.75, 10.72], [3.49, 12.92, 10.78], [5.24, 0.86, 12.23], [5.24, 3.23, 12.61], [3.49, 5.19, 12.95], [3.49, 1.96, 14.14], [5.24, 6.47, 14.48], [5.24, 4.09, 14.86], [3.49, 5.78, 16.35], [5.24, 1.52, 16.35], [3.49, 3.23, 16.35], [5.22, 4.06, 17.85], [5.32, 0.04, 18.17], [3.47, 1.92, 18.54], [3.54, 5.22, 19.74], [5.59, 3.3, 20.18], [5.29, 0.93, 20.5], [3.56, 2.78, 21.44], [5.49, 4.9, 22.03], [3.34, 0.38, 22.08], [5.23, 10.54, 6.7], [5.24, 6.45, 7.12], [3.49, 8.26, 7.37], [3.49, 11.74, 8.53], [5.24, 9.71, 8.84], [5.24, 7.37, 9.35], [3.49, 9.05, 10.8], [5.24, 11.22, 10.72], [3.49, 6.46, 10.78], [5.24, 7.32, 12.23], [5.24, 9.7, 12.61], [3.49, 11.66, 12.95], [3.49, 8.43, 14.14], [5.24, 12.93, 14.48], [5.24, 10.55, 14.86], [3.49, 12.24, 16.35], [5.24, 7.99, 16.35], [3.49, 9.7, 16.35], [5.21, 10.47, 17.79], [5.24, 6.45, 18.2], [3.47, 8.32, 18.57], [3.59, 11.96, 19.44], [5.03, 9.84, 20.11], [5.34, 7.4, 20.47], [3.47, 9.05, 21.75], [4.89, 11.45, 22.04], [3.69, 6.46, 21.81], [5.08, 6.94, 36.5], [0.09, 9.09, 35.88], [6.91, 6.93, 35.77], [2.05, 6.93, 35.48], [1.99, 9.09, 35.03], [4.08, 6.94, 34.97], [4.09, 9.09, 34.58], [6.2, 9.09, 33.9], [6.14, 6.93, 33.94], [1.33, 9.08, 33.25], [3.47, 6.93, 32.6], [3.42, 9.09, 32.46], [5.43, 9.08, 31.8], [5.49, 11.24, 31.79], [0.53, 9.08, 31.31], [0.61, 6.94, 31.15], [2.77, 11.25, 30.55], [2.6, 9.09, 30.47], [4.76, 6.93, 29.84], [6.92, 9.08, 29.2], [6.74, 6.92, 29.12], [1.91, 6.93, 28.53], [2.0, 9.09, 28.38], [3.99, 6.94, 27.88], [4.09, 9.09, 27.83], [6.17, 9.1, 27.16], [6.1, 6.93, 27.09], [1.22, 9.04, 26.45], [3.34, 6.92, 25.71], [3.27, 9.08, 25.79], [5.38, 9.08, 25.07], [5.58, 11.25, 25.09], [0.49, 9.16, 24.59], [0.28, 6.96, 24.05], [2.47, 11.16, 23.92], [2.5, 9.07, 23.78], [5.08, 11.25, 36.5], [0.09, 0.47, 35.88], [6.91, 11.24, 35.77], [2.05, 11.24, 35.48], [1.99, 0.46, 35.03], [4.08, 11.25, 34.97], [4.09, 0.47, 34.58], [6.2, 0.46, 33.9], [6.14, 11.24, 33.94], [1.33, 0.46, 33.25], [3.47, 11.24, 32.6], [3.42, 0.47, 32.46], [5.43, 0.46, 31.8], [5.49, 2.62, 31.79], [0.53, 0.46, 31.31], [0.61, 11.25, 31.15], [2.77, 2.62, 30.55], [2.6, 0.47, 30.47], [4.76, 11.24, 29.84], [6.92, 0.46, 29.2], [6.74, 11.23, 29.12], [1.9, 11.24, 28.52], [2.01, 0.46, 28.4], [3.99, 11.24, 27.9], [4.1, 0.46, 27.79], [6.24, 0.45, 27.14], [6.07, 11.24, 27.09], [1.25, 0.47, 26.46], [3.41, 11.24, 25.75], [3.23, 0.46, 25.78], [5.41, 0.47, 25.09], [5.52, 2.62, 25.16], [0.54, 0.43, 24.52], [0.57, 11.22, 24.53], [2.42, 2.67, 23.89], [2.62, 0.48, 23.73], [5.08, 2.63, 36.5], [0.09, 4.78, 35.88], [6.91, 2.62, 35.77], [2.05, 2.62, 35.48], [1.99, 4.78, 35.03], [4.08, 2.63, 34.97], [4.09, 4.78, 34.58], [6.2, 4.78, 33.9], [6.14, 2.62, 33.94], [1.33, 4.77, 33.25], [3.47, 2.62, 32.6], [3.42, 4.78, 32.46], [5.43, 4.77, 31.8], [5.49, 6.93, 31.79], [0.53, 4.77, 31.31], [0.61, 2.63, 31.15], [2.77, 6.93, 30.55], [2.6, 4.78, 30.47], [4.76, 2.62, 29.84], [6.92, 4.77, 29.2], [6.74, 2.61, 29.12], [1.91, 2.62, 28.52], [1.98, 4.77, 28.37], [4.0, 2.61, 27.87], [4.07, 4.78, 27.84], [6.12, 4.77, 27.18], [6.11, 2.61, 27.08], [1.19, 4.78, 26.44], [3.35, 2.61, 25.72], [3.29, 4.77, 25.79], [5.32, 4.76, 25.06], [5.45, 6.91, 25.2], [0.43, 4.73, 24.58], [0.48, 2.61, 24.38], [2.38, 6.98, 23.89], [2.42, 4.77, 23.87]], "relaxed_positions_A": [[1.74, 4.07, 6.7], [1.75, 12.91, 7.12], [6.98, 1.79, 7.37], [6.98, 5.28, 8.53], [1.75, 3.24, 8.84], [1.74, 0.9, 9.35], [6.98, 2.58, 10.8], [1.75, 4.75, 10.72], [6.98, 12.92, 10.78], [1.75, 0.86, 12.23], [1.75, 3.23, 12.61], [0.0, 5.19, 12.95], [0.0, 1.96, 14.14], [1.75, 6.47, 14.48], [1.75, 4.09, 14.86], [0.0, 5.78, 16.35], [1.75, 1.52, 16.35], [0.0, 3.23, 16.35], [1.77, 4.09, 17.82], [1.68, 0.02, 18.25], [6.97, 1.96, 18.52], [6.98, 5.33, 19.64], [1.61, 3.33, 20.05], [1.58, 1.0, 20.53], [6.84, 2.4, 22.31], [1.57, 4.76, 21.91], [6.87, 12.74, 21.97], [1.74, 10.54, 6.7], [1.75, 6.45, 7.12], [6.98, 8.26, 7.37], [6.98, 11.74, 8.53], [1.75, 9.71, 8.84], [1.74, 7.37, 9.35], [6.98, 9.05, 10.8], [1.75, 11.22, 10.72], [6.98, 6.46, 10.78], [1.75, 7.32, 12.23], [1.75, 9.7, 12.61], [0.0, 11.66, 12.95], [0.0, 8.43, 14.14], [1.75, 12.93, 14.48], [1.75, 10.55, 14.86], [0.0, 12.24, 16.35], [1.75, 7.99, 16.35], [0.0, 9.7, 16.35], [1.74, 10.55, 17.88], [1.78, 6.46, 18.24], [0.08, 8.31, 18.53], [6.79, 11.68, 19.72], [1.76, 9.53, 20.01], [1.73, 7.25, 20.66], [6.89, 9.34, 21.55], [1.88, 11.38, 21.46], [6.93, 6.82, 22.17], [5.23, 4.07, 6.7], [5.24, 12.91, 7.12], [3.49, 1.79, 7.37], [3.49, 5.28, 8.53], [5.24, 3.24, 8.84], [5.24, 0.9, 9.35], [3.49, 2.58, 10.8], [5.24, 4.75, 10.72], [3.49, 12.92, 10.78], [5.24, 0.86, 12.23], [5.24, 3.23, 12.61], [3.49, 5.19, 12.95], [3.49, 1.96, 14.14], [5.24, 6.47, 14.48], [5.24, 4.09, 14.86], [3.49, 5.78, 16.35], [5.24, 1.52, 16.35], [3.49, 3.23, 16.35], [5.22, 4.06, 17.86], [5.33, 0.03, 18.18], [3.46, 1.89, 18.57], [3.53, 5.23, 19.77], [5.58, 3.3, 20.17], [5.3, 0.94, 20.57], [3.54, 2.78, 21.46], [5.52, 4.87, 22.03], [3.34, 0.4, 22.09], [5.23, 10.54, 6.7], [5.24, 6.45, 7.12], [3.49, 8.26, 7.37], [3.49, 11.74, 8.53], [5.24, 9.71, 8.84], [5.24, 7.37, 9.35], [3.49, 9.05, 10.8], [5.24, 11.22, 10.72], [3.49, 6.46, 10.78], [5.24, 7.32, 12.23], [5.24, 9.7, 12.61], [3.49, 11.66, 12.95], [3.49, 8.43, 14.14], [5.24, 12.93, 14.48], [5.24, 10.55, 14.86], [3.49, 12.24, 16.35], [5.24, 7.99, 16.35], [3.49, 9.7, 16.35], [5.22, 10.47, 17.82], [5.23, 6.45, 18.2], [3.46, 8.31, 18.55], [3.6, 12.0, 19.48], [4.98, 9.87, 20.13], [5.3, 7.41, 20.47], [3.49, 9.05, 21.77], [4.84, 11.43, 22.13], [3.71, 6.44, 21.87], [5.07, 6.97, 36.57], [0.08, 9.12, 35.95], [6.9, 6.96, 35.84], [2.04, 6.96, 35.55], [1.98, 9.11, 35.1], [4.07, 6.97, 35.03], [4.08, 9.12, 34.65], [6.19, 9.11, 33.97], [6.13, 6.96, 34.01], [1.31, 9.11, 33.32], [3.45, 6.96, 32.67], [3.41, 9.11, 32.53], [5.41, 9.11, 31.87], [5.48, 11.27, 31.86], [0.52, 9.11, 31.38], [0.59, 6.96, 31.22], [2.76, 11.27, 30.61], [2.58, 9.11, 30.54], [4.74, 6.95, 29.91], [6.9, 9.11, 29.27], [6.72, 6.95, 29.19], [1.87, 6.94, 28.57], [1.97, 9.1, 28.41], [3.96, 7.01, 27.97], [4.09, 9.13, 27.9], [6.18, 9.12, 27.22], [6.02, 6.97, 27.16], [1.24, 9.07, 26.5], [3.4, 6.93, 25.75], [3.35, 9.09, 25.8], [5.37, 9.1, 25.11], [5.57, 11.29, 25.04], [0.48, 9.17, 24.65], [0.24, 6.99, 23.95], [2.51, 11.1, 23.95], [2.49, 9.08, 23.8], [5.07, 11.28, 36.57], [0.08, 0.49, 35.95], [6.9, 11.27, 35.84], [2.04, 11.27, 35.55], [1.98, 0.49, 35.1], [4.07, 11.28, 35.03], [4.08, 0.5, 34.65], [6.19, 0.49, 33.97], [6.13, 11.27, 34.01], [1.31, 0.49, 33.32], [3.45, 11.27, 32.67], [3.41, 0.49, 32.53], [5.41, 0.49, 31.87], [5.48, 2.65, 31.86], [0.52, 0.49, 31.38], [0.59, 11.27, 31.22], [2.76, 2.65, 30.61], [2.58, 0.49, 30.54], [4.74, 11.27, 29.91], [6.9, 0.49, 29.27], [6.72, 11.26, 29.19], [1.89, 11.26, 28.56], [2.0, 0.49, 28.43], [3.99, 11.27, 27.95], [4.11, 0.47, 27.84], [6.28, 0.44, 27.2], [6.02, 11.26, 27.11], [1.25, 0.48, 26.49], [3.46, 11.29, 25.78], [3.24, 0.51, 25.8], [5.43, 0.5, 25.15], [5.55, 2.69, 25.2], [0.53, 0.46, 24.49], [0.59, 11.23, 24.53], [2.43, 2.71, 23.91], [2.64, 0.5, 23.76], [5.07, 2.66, 36.57], [0.08, 4.8, 35.95], [6.9, 2.65, 35.84], [2.04, 2.65, 35.55], [1.98, 4.8, 35.1], [4.07, 2.66, 35.03], [4.08, 4.81, 34.65], [6.19, 4.8, 33.97], [6.13, 2.65, 34.01], [1.31, 4.8, 33.32], [3.45, 2.65, 32.67], [3.41, 4.8, 32.53], [5.41, 4.8, 31.87], [5.48, 6.96, 31.86], [0.52, 4.8, 31.38], [0.59, 2.65, 31.22], [2.76, 6.96, 30.61], [2.58, 4.8, 30.54], [4.74, 2.64, 29.91], [6.9, 4.8, 29.27], [6.72, 2.64, 29.19], [1.88, 2.64, 28.56], [1.95, 4.79, 28.39], [3.97, 2.6, 27.94], [4.04, 4.81, 27.83], [6.12, 4.8, 27.15], [6.05, 2.61, 27.15], [1.23, 4.8, 26.5], [3.4, 2.63, 25.75], [3.38, 4.77, 25.75], [5.31, 4.78, 24.95], [5.47, 6.89, 25.22], [0.43, 4.75, 24.65], [0.49, 2.63, 24.38], [2.4, 7.01, 23.95], [2.4, 4.82, 23.88]], "largest_force_eV_per_A": 0.109}, "notes_on_the_results": {"warnings": ["The comparison with measurements ranked the pairs of endings by their works of separation less the learned potential's costs of cutting their faces, and wasn't repeated with this ranking.", "Another pair of endings ties with the first in this ranking, so its values could have come first."], "why_null": "Values of other_endings that aren't known to be sound are left out."}, "run_times": ["structure search with the learned potential PET-MAD and D3 (216 atoms): 753 s on 16 vCPUs (Intel Xeon).", "r²SCAN+rVV10 relaxation of a slab in our DFT code, 7 runs (108 to 216 atoms): 51 to 2,318 s each on 16 vCPUs (AMD EPYC, Intel Xeon).", "r²SCAN+rVV10 single point of a slab in our DFT code, 3 runs (216 atoms): 318 to 615 s each on 60 vCPUs (AMD EPYC).", "r²SCAN+rVV10 single point of a slab in our DFT code, 4 runs (108 atoms): 145 to 263 s each on 16 vCPUs (AMD EPYC, Intel Xeon).", "r²SCAN+rVV10 single points of two or three slabs that differ in their far faces, for the ranking, in our DFT code, 2 runs (27 to 36 atoms): 296 to 324 s each on 16 vCPUs (Intel Xeon)."]}